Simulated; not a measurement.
{"fragment": "H", "formula": "H", "covered_by": "NH*, 6 in the cell, or 6.4 a nm²", "face": "NiAl(110)", "about": "Part of a network of reactions for the thermal atomic layer deposition of NiAl on itself. The slab was cut from the crystal at rev-vdW-DF2's lattice (a = 2.881 Å), and is 6.2 Å thick, with its lowest 50% of atoms held and Al and Ni outermost. In rev-vdW-DF2 it had the lowest surface energy of 8 endings of 5 low-index faces that aren't polar, each in its smallest cell, at chemical potentials midway between those of the film's equilibria with its two neighbouring solids. In rev-vdW-DF2's tests of this slab with Cl, CO and an adatom, a finer k-mesh than the energies' moved an energy of adsorption by up to 0.02 eV (1.2%), a wider cell (where the site was the same) by 0.01 eV (1.1%), and more held layers by 0.04 eV (2.9%), where the percentages are of those energies' mean size.", "method": "Plane-wave PAW DFT in our DFT code. rev-vdW-DF2 made the structures and vibrations, from starts that learned potentials proposed, and r²SCAN+rVV10, optB88-vdW and RPBE are single points on those structures. optB88-vdW is close kin to rev-vdW-DF2, so their agreement shows little. RPBE has no dispersion, so it binds large fragments too weakly, to the slab and to each other. A star marks what is adsorbed. Energies are electronic, with no zero-point energy unless they say so. PET-MAD ran with D3 dispersion. The slab is Al32Ni32, with its lowest 32 atoms held, in a cell of 0.94 nm² by 22.5 Å, with a dipole correction. Its k-mesh is 2×2 shifted for structures and 3×3 for energies, which are extrapolated from a Gaussian smearing of 0.2 eV. Each energy had a search for lower electronic states. rev-vdW-DF2's also tested for a magnet, and the other methods have spin only where it found one. In a bond or a structure the slab's atoms are marked (s) and the layer's (l), and z is from the slab's highest atom under the layer alone. Atoms count as bonded within 1.22 times the sum of their covalent radii plus 0.1 Å, and hollows of different stacking aren't told apart. Wavenumbers are with the slab held still, so by the reduced mass the stretch of a bond to one of its atoms is too low, by up to about half where that atom is much the lighter. The layer is held still too, so the stretch of a heavy atom's bond to one of its light atoms can be several times too low. The layer's copies are spectators, and whatever the equation names is added to them. Every structure has that same count, which stay whole on the slab but are arranged anew, and its energy is taken against the layer alone, as its own search arranged it, which needn't be the lowest way. What is added can squeeze the spectators into the rest of a small cell, which can cost more than on a wide face at this coverage. Only a metal atom that is added, bare or in a complex, may bond to spectators, and not if one of its ligands is their like. Any other bond to one counts as another species, and so as another step. Whether such a layer would form, or last at a process's temperature, isn't tested here.", "the_layer_alone_in_rev-vdW-DF2": {"copies_by_their_bonds": {"N to 2 Al and 1 Ni": 6}}, "known_errors": ["Against 9 binding energies of H, O and small molecules on Ru, Rh and Ir, derived from measurements, the mean absolute error was 0.33 eV (29% of the mean size) in rev-vdW-DF2, 0.49 (43%) in r²SCAN+rVV10, 0.33 (29%) in optB88-vdW and 0.29 (25%) in RPBE. In rev-vdW-DF2, all of them were too strong. RPBE's error is mostly that of NH₃ and two alkanes, which it binds too weakly or not at all. In rev-vdW-DF2, 7 differences between them of over 0.2 eV (0.61 on average) were 25% off, and 100% had the right sign. So rev-vdW-DF2 missed our pass mark (0.2 eV and 25%, with differences under 50% off and 85% right in sign). Trends between faces are barely tested. No measured case had a halogen, a precursor or a large ligand, or was on Mo or a compound.", "That check is of clean faces. Among spectators only two values were checked, water's binding among O on Ru and CO's barrier to burning among O on Rh (with 0.44 of a layer, against the measured 0.5), and the mean absolute error was 0.18 eV (20% of the mean size) in rev-vdW-DF2, 0.33 (37%) in r²SCAN+rVV10, 0.18 (21%) in optB88-vdW and 0.27 (30%) in RPBE. These are too few for a pass.", "A lower arrangement may exist. A fragment that is no step's reactant has seldom had such a start.", "Of 161 random states and tops on covered faces, a search twice as long from another seed found one lower by over 0.1 eV for 29 (18%), by 1.12 eV at most, and only a higher one for 25. It found one for 1 of the 2 that had none.", "In 14 random cases with no spin in the narrower cells, VASP's r²SCAN+rVV10 gave the saddles' heights over their two ends within 0.008 eV of this program's on average (1.0% of their mean size), and 0.04 eV at worst."], "search": "The learned potential PET-MAD relaxed 72 starts, and then 32 changes to the lowest. Another learned potential relaxed the lowest again. DFT relaxed 5 of the proposed structures.", "reaction": "0.5 H2(g) → H*", "its_energy_eV": {"covered": {"rev-vdW-DF2": -0.37, "r²SCAN+rVV10": -0.55, "optB88-vdW": -0.31, "RPBE": -0.24, "range": "0.31 eV, 84% of their mean size (0.24 eV without RPBE)", "signs": "agree"}, "clean": {"rev-vdW-DF2": -0.31, "r²SCAN+rVV10": -0.45, "optB88-vdW": -0.25, "RPBE": -0.18}}, "rise_from_the_clean_face_eV": {"rev-vdW-DF2": -0.07, "r²SCAN+rVV10": -0.1, "optB88-vdW": -0.06, "RPBE": -0.07, "range": "0.04 eV, of values near zero (0.04 eV without RPBE)", "signs": "agree"}, "in_rev-vdW-DF2": {"bonded": "H to 2 Ni", "bonded_on_the_clean_face": "H to 1 Al and 2 Ni", "bonds_to_the_slab_Å": {"H1–Ni(s)": [1.67, 1.72]}, "bader_charge_e": -0.45, "work_function_eV": {"the_layer_alone": 3.47, "with_it": 3.45}, "wavenumbers_cm-1": "458 943 1186", "to_the_nearest_spectators_Å": ["H1–N(l) 3.09", "H1–N(l) 3.16", "H1–N(l) 3.17"], "structure_Å": "H1 0.00 0.00 0.46; Ni(s) 0.74 1.10 -0.65; Ni(s) -0.82 -1.00 -0.59; N(l) 3.04 -0.42 0.80; N(l) 1.28 -2.87 0.79; N(l) -1.56 2.74 0.81"}, "run_times": ["a search for a fragment's layers with the learned potential PET-MAD (96 atoms): 1,318 s on 16 vCPUs (AMD EPYC).", "anneals by molecular dynamics, and relaxations with a learned potential, and not DFT (76 atoms): 93 s on one shared H100.", "relaxations with a learned potential, and not DFT, 2 runs (76 to 77 atoms): 1 to 2 s each on one shared H100.", "rev-vdW-DF2 relaxation of a slab in our DFT code, 10 runs (76 to 77 atoms): 26 to 73 s each on 16 vCPUs (AMD EPYC, Intel Xeon).", "rev-vdW-DF2 single point on a slab in our DFT code, with a search for lower electronic states, 3 runs (76 to 77 atoms): 14 to 207 s each on 16 vCPUs (AMD EPYC, Intel Xeon).", "a search for a fragment's poses with the learned potential PET-MAD (65 atoms): 31 s on 16 vCPUs (AMD EPYC).", "a search for a fragment's poses among spectators with the learned potential PET-MAD (77 atoms): 288 s on 16 vCPUs (Intel Xeon).", "r²SCAN+rVV10 single point on a slab in our DFT code, with a search for lower electronic states, 2 runs (76 to 77 atoms): 74 to 105 s each on 16 vCPUs (AMD EPYC).", "optB88-vdW single point on a slab in our DFT code, with a search for lower electronic states, 2 runs (76 to 77 atoms): 23 to 60 s each on 16 vCPUs (AMD EPYC, Intel Xeon).", "RPBE single point on a slab in our DFT code, with a search for lower electronic states, 2 runs (76 to 77 atoms): 21 to 96 s each on 16 vCPUs (AMD EPYC, Intel Xeon).", "rev-vdW-DF2 force constants of an adsorbate by finite differences in our DFT code (77 atoms): 111 s on 16 vCPUs (Intel Xeon)."]}